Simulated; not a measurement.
{"formula": "ZrAu4Ga2", "space_group": "R-3m", "property": "optical response and colour of a metal", "method": {"name": "r²SCAN", "program": "dft", "known_error": "In our tests on 21 metals, its reflectance near 633 nm missed the measured one by 4 percentage points in the median, but by 19 to 28 in copper, TiN and AuAl₂, and in an earlier test by 38 in VN."}, "notes": ["The spectrum is that of independent particles, without local fields or spin–orbit coupling. The free electrons' damping isn't calculated, but taken as 0.1 eV. The transitions between bands are smeared by 0.1 eV, and their lifetimes, which would smooth peaks and dips, are left out.", "A reflectance is a flat surface's at normal incidence, and the colour is that of its mirror reflection in daylight. They and ε are means over polarisations. The film is free-standing and has that mean ε, and the sunlight is AM1.5G. The sphere is far smaller than the wavelength, and a value for a range is a mean over photon energy.", "r²SCAN puts the filled d bands of Au too high, so any transitions from them begin too low, in a true metal by some tenths of an eV.", "The lowest plasmon is taken as the first energy at which ε₁ rises through zero with an ε₂ under 2, or under 5 if that zero is sharp. The strongest peak of energy loss can lie far higher. Over 8 eV ε₁ often grazes zero, so the plasmon can be many eV wide, and another zero could have counted. Its energy hasn't been tested against measurement."], "values": {"unscreened_plasma_energy_of_free_electrons_eV": 5.18, "least_unscreened_plasma_energy_over_polarisations_eV": 4.55, "polarisation_of_plasmon_and_onset": "across c", "lowest_plasmon_eV": 12.26, "interband_onset_eV": null, "reflectance_percent": {"450 nm": 53, "550 nm": 52, "633 nm": 59, "650 nm": 59}, "permittivity_at_633_nm": {"ε1": -6.0, "ε2": 15}, "interband_ε2": {"0.5 eV": 104, "0.75 eV": 59, "1 eV": 39, "1.25 eV": 25, "1.5 eV": 16, "2 eV": 14, "3 eV": 11, "5 eV": 7.1}, "plasmonic_quality_−ε1/ε2_at_633_nm": 0.39, "colour_CIELAB": {"L*": 78, "a*": 2, "b*": 0, "C*": 2}, "sunlight_absorbed_by_an_opaque_piece_percent": 34, "daylight_through_a_10_nm_film_percent": 29, "width_of_hyperbolic_range_eV": 0.0, "absorption_of_a_small_sphere_in_water_um2_per_um3": {"400 to 700 nm": 19, "700 to 1350 nm": 4.9}, "mean_interband_ε2_from_800_to_2500_nm": 43}, "structure": {"cell": {"a": 4.37, "c": 23.442}, "sites": [["Zr", "3a", 0, 0, 0], ["Au", "6c", 0, 0, 0.1333], ["Au", "6c", 0, 0, 0.3943], ["Ga", "6c", 0, 0, 0.246]], "relaxed_in": "r²SCAN", "starting_structure": "a calculated one from the Alexandria database"}, "ground_state": {"method": "r²SCAN", "program": "dft", "energy_above_hull_meV_per_atom": 81, "magnetic_order": "none"}, "notes_on_the_results": {"notes": ["The free electrons' plasma energy is 5.18 eV (5.5 across c and 4.5 along c). The plasmon is given for light polarised across c, where the crystal conducts best. With the transitions between bands, the lowest plasmon lies at 12.26 eV, where that polarisation's ε₁ rises through zero and ε₂, with the free electrons' part, is 1.5.", "For light polarised across c, the ε₂ of the transitions between bands is already over 1 at 0.3 eV, the lowest energy that is looked at, so no onset is given. A clear window, in which it stays under 1 just above the plasmon, is looked for only where the plasmon lies under 5 eV.", "At 633 nm, depending on the polarisation, it reflects 60% across c and 56% along c, a contrast of 5 points by the unrounded values.", "The absorption of a small sphere of it in water has no strong, clear peak between 0.5 and 5 eV, but rises to 74 μm² per μm³ by 5 eV. The sphere's plasmon needs ε₁ near −3.5 and a small ε₂.", "From 4.25 eV to 4.35 eV, ε₁ is negative for one polarisation and positive for another, and that is the widest of several such stretches. But to count as hyperbolic it has to be larger in size than ε₂ in both, and no such range is 0.05 eV wide. Within that stretch it comes nearest at 4.32 eV, where ε is −1.7 + 8.9i across c and 0.16 + 9.7i along c."]}, "run_times": {"this_property": ["r²SCAN single point with independent-particle optics (7 atoms, 500 k-points, 102 bands, k·p interpolation between the k-points): 84 s on 4 vCPUs (Intel Xeon)."]}}